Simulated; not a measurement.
{"material": "amorphous SiO₂/largely crystalline HfO₂ with an oxide layer of 75% Ba and 25% Mg", "family": "dipole layers between amorphous silica and largely crystalline hafnia", "design": {"dopant": "Ba", "codopant": "Mg", "share": 25}, "added_cations_1e14_per_cm2": {"Ba": 5.44, "Mg": 1.81}, "method": "Learned potentials made this structure. NEP89 quenched the two films, and PET-MAD relaxed them, and then, with every mass set to 25 u, melted the middle of the stack at 5000 K, held it at 3200 K for 4.5 ps, cooled it to 1400 K in 9 ps and then to 100 K, and relaxed it. r²SCAN at 500 eV (PAW, Γ point, dipole correction) then relaxed it for up to 12 steps, towards 0.12 eV/Å. Atoms tagged 0 stayed where the potentials put them, and those tagged 2 moved as one body. The undoped stacks' and crystalline oxides' values were calculated beforehand in the DFT code, with the same PAW files. A threshold shift is the vacuum step of a blank, which is the same stack with a layer of HfO₂, less this stack's.", "check_against_measurements": "This method missed its check: for six elements, differences between mean shifts were 0.32 V off, where 0.25 was allowed and predicting no change gives 0.44. That supports a large change's direction, and not its size. The other quantities are unchecked. No measured shift was compared for Ba.", "limits": "There is no silicon channel, gate metal or fixed charge, and the layer was put at the interface by hand. The potentials have no explicit long-range electrostatics. PET-MAD's energies favour large dipoles more than r²SCAN's do, so it probably exaggerates differences between layers. The slab's free faces can set its gap. The melt's height is fixed by an assumed volume for each oxide, which the added thickness mostly repeats.", "note": "This is one small glass. Its step scatters from glass to glass by 0.6 to 1.2 V, depending on the layer, so only the mean of many is a prediction. A state's shares are as the DFT code divides it among the atoms, and another division would give other shares.", "zero_of_the_shifts": "The blank only adds HfO₂ to HfO₂, which should shift nothing, yet its vacuum step lies 0.26 ± 0.05 V from that of the stack with no layer, for an unknown cause. So the zero of these shifts is unsure by about that much, and those from the blank were mostly more negative than the measured ones.", "threshold_shift_of_all_cells_V": {"mean": -1.314, "standard_error": 0.082, "cells": 126, "mean_from_the_stack_with_no_layer": -1.048}, "r2SCAN": {"vacuum_step_hafnia_less_silica_eV": 0.552, "slab_gap_eV": 3.538, "highest_filled_state_shares": {"O": 0.95, "Si": 0.0, "Hf": 0.05, "Ba": 0.0, "Mg": 0.0}, "lowest_empty_state_shares": {"O": 0.69, "Si": 0.19, "Hf": 0.01, "Ba": 0.11, "Mg": 0.01}, "threshold_shift_V": -2.175, "largest_force_left_eV_per_angstrom": 0.798, "dopants": {"Ba": {"effective_coordination_number": 5.2, "oxygen_bond_angstrom": 2.659, "share_of_its_oxygens_on_Si": 0.28, "share_of_its_oxygens_on_Hf": 0.76}, "Mg": {"effective_coordination_number": 4.48, "oxygen_bond_angstrom": 2.032, "share_of_its_oxygens_on_Si": 0.22, "share_of_its_oxygens_on_Hf": 0.89}}, "Si_O_Si_bridges": 45, "oxygens_on_one_Si": 6, "O_O_bonds": 0}, "structure_from_the_learned_potentials": {"cell_angstrom": [10.5, 10.5, 29.0], "elements": "O Si O Si O O O Si Si Si Si O O O O O O O Si O O O O O O O O Si Si O O O Si Si Si Si O O O O O Si O Si Si O O Si O O O Si Si Si O O Si O O O O O O O O O O Si Si O O Si O O O O Hf O Hf O Hf O O O O O O O Hf O O O O Hf O Hf Hf Hf Hf Hf O O O O O O O O Hf Hf O O O O O O O O Hf Hf O O Hf O Hf O O Hf O Hf O Hf O O Hf O Hf O Hf Hf O Hf O O Ba Ba Ba Ba O O Mg Ba O Ba O O O O Mg O", "tags": "1110001101110111100011001101110100101100111100011110000000010000010000011221121111111212211212212211222212111121112221121222222221121121221211221111111111111111", "positions_angstrom": [[9.07, 5.226, 12.0], [4.231, 3.398, 13.236], [6.559, 2.361, 9.986], [8.991, 2.382, 6.283], [5.299, 9.043, 7.182], [9.316, 6.219, 5.197], [3.438, 2.871, 14.514], [9.109, 1.512, 11.217], [4.609, 7.704, 7.765], [2.144, 3.315, 11.012], [6.53, 2.57, 11.623], [1.811, 9.928, 9.767], [9.418, 9.768, 7.545], [10.353, 0.851, 11.964], [7.265, 5.684, 10.02], [2.2, 7.317, 10.324], [4.01, 5.426, 9.584], [3.86, 3.095, 8.07], [1.38, 1.75, 6.642], [6.755, 5.609, 5.19], [3.272, 3.886, 11.998], [4.646, 7.847, 9.391], [10.026, 8.776, 5.196], [5.055, 3.831, 5.931], [6.777, 4.101, 11.982], [8.6, 0.7, 9.88], [8.08, 2.36, 7.637], [3.803, 6.839, 10.406], [9.943, 4.441, 10.869], [0.79, 3.985, 11.688], [10.437, 7.407, 7.395], [7.759, 1.608, 12.163], [5.292, 5.45, 5.863], [2.692, 6.386, 6.214], [2.551, 0.773, 9.325], [8.342, 5.941, 8.823], [4.275, 6.87, 11.899], [9.757, 5.366, 9.533], [0.071, 2.704, 6.556], [8.96, 0.892, 5.579], [1.938, 3.992, 9.563], [10.489, 9.944, 12.905], [9.321, 2.974, 10.546], [1.253, 8.625, 10.481], [9.948, 10.167, 6.046], [8.339, 5.241, 7.382], [8.464, 3.611, 5.364], [7.52, 1.529, 8.925], [9.013, 9.316, 12.943], [1.01, 8.901, 12.046], [5.198, 2.237, 12.485], [4.161, 2.634, 6.548], [5.199, 0.071, 7.697], [8.218, 5.172, 5.763], [0.951, 0.298, 6.044], [2.693, 2.35, 5.877], [10.4, 7.28, 5.764], [2.547, 5.174, 7.307], [3.906, 0.121, 8.676], [10.26, 8.452, 9.848], [8.208, 7.57, 8.664], [5.4, 6.366, 7.23], [3.919, 6.022, 5.18], [6.625, 0.3, 8.405], [1.715, 1.569, 8.206], [2.535, 1.756, 10.655], [4.995, 1.237, 6.571], [9.597, 8.398, 8.394], [3.162, 4.442, 8.635], [3.12, 7.67, 7.108], [1.366, 6.71, 5.362], [7.474, 5.504, 11.653], [5.495, 3.036, 20.007], [1.796, 9.706, 23.816], [1.797, 6.208, 23.82], [5.144, 2.583, 16.761], [4.062, 7.827, 19.764], [1.794, 2.706, 23.816], [4.329, 7.962, 16.396], [0.064, 6.238, 20.218], [6.569, 2.968, 18.218], [0.12, 7.902, 18.107], [1.972, 0.905, 17.637], [8.078, 9.603, 19.915], [7.052, 0.951, 18.354], [4.201, 4.459, 21.807], [7.912, 8.158, 17.883], [9.45, 4.464, 21.805], [2.946, 7.957, 23.392], [2.718, 9.306, 19.55], [5.162, 9.742, 16.808], [9.454, 7.956, 21.807], [2.434, 8.308, 16.954], [2.943, 0.957, 23.389], [6.721, 0.959, 22.003], [1.398, 6.279, 17.458], [0.36, 9.706, 22.287], [5.611, 6.208, 22.291], [6.538, 9.497, 18.452], [1.169, 9.7, 18.4], [9.447, 0.963, 21.804], [1.476, 4.459, 22.002], [9.487, 9.71, 23.755], [9.485, 2.711, 23.756], [0.506, 6.49, 15.673], [9.488, 6.208, 23.762], [2.925, 5.48, 16.324], [8.229, 6.006, 19.193], [4.13, 4.63, 19.659], [9.588, 4.486, 19.64], [6.725, 4.46, 22.001], [7.669, 4.227, 17.104], [8.259, 2.913, 19.452], [0.3, 4.523, 17.93], [4.197, 0.958, 21.806], [7.048, 6.208, 23.819], [4.238, 9.709, 23.764], [8.109, 6.539, 15.812], [4.538, 4.385, 16.042], [8.192, 0.959, 23.388], [0.161, 2.645, 20.105], [4.238, 6.206, 23.76], [8.197, 7.957, 23.39], [1.48, 7.958, 22.0], [2.943, 4.456, 23.39], [7.044, 2.71, 23.817], [6.728, 7.957, 22.002], [5.607, 2.709, 22.29], [7.046, 9.707, 23.817], [8.997, 0.927, 19.638], [0.108, 9.674, 20.16], [5.608, 9.707, 22.291], [5.291, 6.25, 20.31], [2.851, 3.386, 18.946], [0.358, 2.709, 22.287], [5.341, 4.808, 17.996], [8.195, 4.459, 23.39], [1.472, 0.958, 22.0], [7.038, 6.213, 17.422], [0.36, 6.209, 22.291], [9.952, 0.449, 18.014], [9.243, 7.853, 19.635], [4.203, 7.964, 21.809], [4.234, 2.708, 23.759], [7.132, 8.953, 11.339], [3.967, 1.07, 19.23], [3.168, 0.54, 15.417], [9.366, 8.674, 15.778], [4.205, 8.105, 14.423], [5.503, 6.254, 15.853], [1.192, 2.631, 18.401], [9.355, 4.613, 15.3], [5.391, 7.611, 18.159], [2.058, 6.976, 13.738], [6.977, 6.729, 12.516], [0.758, 10.101, 14.279], [2.884, 6.293, 19.071], [4.985, 4.666, 13.912], [5.359, 6.617, 13.686], [5.398, 9.475, 20.09]]}, "structure_after_r2SCAN": {"cell_angstrom": [10.5, 10.5, 29.0], "elements": "O Si O Si O O O Si Si Si Si O O O O O O O Si O O O O O O O O Si Si O O O Si Si Si Si O O O O O Si O Si Si O O Si O O O Si Si Si O O Si O O O O O O O O O O Si Si O O Si O O O O Hf O Hf O Hf O O O O O O O Hf O O O O Hf O Hf Hf Hf Hf Hf O O O O O O O O Hf Hf O O O O O O O O Hf Hf O O Hf O Hf O O Hf O Hf O Hf O O Hf O Hf O Hf Hf O Hf O O Ba Ba Ba Ba O O Mg Ba O Ba O O O O Mg O", "tags": "1110001101110111100011001101110100101100111100011110000000010000010000011221121111111212211212212211222212111121112221121222222221121121221211221111111111111111", "positions_angstrom": [[9.038, 5.201, 11.955], [4.197, 3.242, 13.04], [6.596, 2.395, 9.914], [8.991, 2.382, 6.283], [5.299, 9.043, 7.182], [9.316, 6.219, 5.197], [3.15, 2.682, 14.092], [9.123, 1.463, 11.161], [4.609, 7.704, 7.765], [2.144, 3.361, 10.962], [6.552, 2.566, 11.543], [1.905, 9.931, 9.959], [9.418, 9.768, 7.545], [10.311, 0.737, 11.93], [7.233, 5.579, 9.938], [2.19, 7.304, 10.379], [4.013, 5.421, 9.554], [3.86, 3.095, 8.07], [1.38, 1.75, 6.642], [6.755, 5.609, 5.19], [3.379, 3.936, 11.801], [4.597, 7.837, 9.387], [10.026, 8.776, 5.196], [5.055, 3.831, 5.931], [6.755, 4.093, 11.962], [8.658, 0.726, 9.795], [8.08, 2.36, 7.637], [3.791, 6.81, 10.42], [9.958, 4.44, 10.85], [0.838, 4.08, 11.679], [10.437, 7.407, 7.395], [7.788, 1.651, 12.111], [5.292, 5.45, 5.863], [2.692, 6.386, 6.214], [2.544, 0.768, 9.349], [8.342, 5.941, 8.823], [4.288, 6.779, 11.902], [9.76, 5.37, 9.52], [0.071, 2.704, 6.556], [8.96, 0.892, 5.579], [1.899, 4.0, 9.504], [10.194, 9.823, 12.859], [9.433, 2.943, 10.556], [1.238, 8.607, 10.568], [9.948, 10.167, 6.046], [8.339, 5.241, 7.382], [8.464, 3.611, 5.364], [7.539, 1.506, 8.906], [8.699, 9.271, 12.746], [0.841, 8.762, 12.136], [5.186, 2.109, 12.297], [4.161, 2.634, 6.548], [5.199, 0.071, 7.697], [8.218, 5.172, 5.763], [0.951, 0.298, 6.044], [2.693, 2.35, 5.877], [10.4, 7.28, 5.764], [2.547, 5.174, 7.307], [3.906, 0.121, 8.676], [10.328, 8.479, 9.793], [8.208, 7.57, 8.664], [5.4, 6.366, 7.23], [3.919, 6.022, 5.18], [6.625, 0.3, 8.405], [1.715, 1.569, 8.206], [2.524, 1.794, 10.64], [4.995, 1.237, 6.571], [9.597, 8.398, 8.394], [3.162, 4.442, 8.635], [3.12, 7.67, 7.108], [1.366, 6.71, 5.362], [7.448, 5.505, 11.565], [4.804, 2.831, 19.679], [1.138, 9.52, 23.443], [1.139, 6.022, 23.447], [4.484, 2.307, 16.562], [3.466, 7.644, 19.375], [1.136, 2.52, 23.443], [4.031, 8.008, 15.957], [-0.557, 6.054, 19.812], [5.937, 2.774, 17.971], [-0.377, 7.73, 17.642], [1.347, 0.756, 17.241], [7.533, 9.398, 19.563], [6.505, 0.804, 18.107], [3.543, 4.272, 21.433], [7.364, 7.939, 17.465], [8.792, 4.278, 21.432], [2.288, 7.771, 23.018], [2.13, 9.016, 18.83], [4.593, 9.795, 16.696], [8.796, 7.77, 21.434], [2.104, 7.896, 15.972], [2.285, 0.77, 23.016], [6.064, 0.773, 21.63], [0.814, 5.927, 17.067], [-0.298, 9.52, 21.914], [4.953, 6.022, 21.918], [6.016, 9.327, 18.166], [0.44, 9.604, 18.001], [8.789, 0.777, 21.431], [0.818, 4.272, 21.629], [8.829, 9.524, 23.382], [8.827, 2.524, 23.383], [-0.144, 6.159, 15.289], [8.831, 6.022, 23.389], [2.093, 4.803, 15.923], [7.599, 5.844, 18.835], [3.442, 4.421, 19.335], [8.93, 4.306, 19.304], [6.068, 4.273, 21.627], [7.052, 4.044, 16.854], [7.547, 2.797, 19.255], [-0.387, 4.309, 17.547], [3.539, 0.772, 21.433], [6.39, 6.022, 23.446], [3.58, 9.523, 23.391], [7.097, 6.249, 15.303], [3.898, 4.078, 15.798], [7.534, 0.772, 23.015], [-0.526, 2.456, 19.722], [3.58, 6.019, 23.386], [7.539, 7.771, 23.017], [0.823, 7.771, 21.627], [2.285, 4.27, 23.017], [6.386, 2.524, 23.444], [6.07, 7.77, 21.629], [4.949, 2.523, 21.917], [6.389, 9.52, 23.444], [8.34, 0.838, 19.338], [-0.457, 9.482, 19.762], [4.951, 9.521, 21.918], [4.635, 6.047, 19.919], [2.142, 3.201, 18.633], [-0.3, 2.522, 21.914], [4.719, 4.594, 17.689], [7.537, 4.272, 23.017], [0.814, 0.771, 21.626], [6.348, 5.998, 17.15], [-0.298, 6.023, 21.917], [9.337, 0.467, 17.703], [8.688, 7.66, 19.227], [3.545, 7.777, 21.436], [3.576, 2.521, 23.386], [6.067, 9.079, 12.198], [3.315, 0.851, 18.865], [2.615, 0.444, 15.13], [8.807, 8.24, 15.296], [4.725, 8.299, 14.086], [4.558, 6.052, 15.634], [0.512, 2.416, 18.017], [8.722, 4.23, 15.049], [4.865, 7.478, 17.791], [1.885, 6.477, 13.694], [6.961, 6.706, 12.436], [0.245, 10.054, 14.323], [2.298, 6.106, 18.579], [4.981, 4.338, 13.91], [5.632, 6.307, 13.942], [4.773, 9.284, 19.729]]}, "run_times": ["melt and quench of 2 cells with the learned potential PET-MAD, 64 runs (160 atoms): 1,938 to 5,224 s each on 4 vCPUs (AMD EPYC, Intel Xeon).", "r²SCAN relaxation, 127 runs (160 atoms): 118 to 1,087 s each on 16 vCPUs (AMD EPYC, Intel Xeon).", "HSE06 single point, 4 runs (160 atoms): 480 to 941 s each on 16 vCPUs (AMD EPYC, Intel Xeon)."]}